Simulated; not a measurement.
{"formula": "CeYBr3", "space_group": "C2/m", "property": "relaxed structure and formation energy", "method": {"name": "r²SCAN+rVV10", "program": "dft", "known_error": "On compounds with a large volume per atom in our tests, it missed measured formation enthalpies by 0.06 eV per atom and volumes by 1.7% on average. Its competing phases and elements may have used any of our builds. Put on one zero, their energies agreed within 0.13 meV per atom in nine of ten, but about one magnetic run in fifty ended in another state."}, "notes": ["The hull is built from a list of measured and predicted phases of these elements, in the same method. Most of those were relaxed by a learned potential and then loosely by DFT, which in a few left the potential's cell as it was.", "In our tests the cohesive energies of 22 transition metals missed by 0.4 eV per atom on average, and a compound carries its elements' errors in proportion.", "A label such as Br1 counts that element's sites, in the structure's order.", "The formation energy is relative to fcc Ce, hcp Y (ferromagnetic in r²SCAN+rVV10, unlike the real metal; the moments lower that metal by about 40 meV per Y atom) and solid Br₂.", "Our list of phases has no other structure of this formula, so none was compared.", "r²SCAN leaves the 4f electron of trivalent Ce at the Fermi level, which can make an insulator a metal. A partly filled 4f shell has several states in r²SCAN, and a calculation can end in one that is up to 0.1 eV per atom above the lowest.", "Its gap is called direct or indirect in the zone of the magnetic cell, which is twice as large as the crystal's primitive cell and folds its bands.", "Beside the open 4f shell of trivalent Ce, Eu or Yb, the gap in r²SCAN+rVV10 usually opens at the 4f levels, and was 4 to 8 times too narrow in our tests on five oxides.", "r²SCAN+rVV10 can choose the wrong magnetic order, or give one to a crystal that really has none.", "The moment on Ce is the spin alone, without the orbital moment, which opposes the spin and is usually larger."], "caution": "Some of these results are doubtful; see the notes after them.", "values": {"formation_energy_eV_per_atom": -1.741, "energy_above_hull_meV_per_atom": 36, "cohesive_energy_eV_per_atom": 4.37, "band_gap_eV": 0.44, "gap_is_direct": false, "least_direct_gap_eV": 0.46, "density_g_per_cm3": 4.96, "volume_Å3_per_atom": 31.38, "magnetic_order": "antiferromagnetic", "kind_of_order_is_decided_in_this_method": false, "net_moment_μB_per_formula_unit": 0.0, "dimensions_of_bonding": 3, "is_polar": false, "nearest_neighbours_Å": {"Y–Br": 2.91, "Ce–Br": 2.94}, "neighbours": {"Ce": "5 Br at 2.94 to 3.09 Å", "Y": "5 Br (2 at 2.91, 2 at 2.93 and 1 at 3.47 Å) and 1 Y at 3.35 Å", "Br1": "2 Y at 2.91 Å and 1 Ce at 2.96 Å", "Br2": "3 Y (2 at 2.93 and 1 at 3.47 Å) and 1 Ce at 2.94 Å", "Br3": "3 Ce (2 at 3.06 and 1 at 3.09 Å)"}, "shortest_distances_of_other_pairs_Å": {"Ce–Y": 3.87}, "lowest_mixture_of_other_formulas": [{"formula": "Ce2Br5", "space_group": "P2_1/m", "share_of_atoms": 0.7, "formation_energy_eV_per_atom": -2.117, "structure_is_from": "the Materials Project"}, {"formula": "Y2Br3", "space_group": "C2/m", "share_of_atoms": 0.167, "formation_energy_eV_per_atom": -1.764, "structure_is_from": "the Materials Project"}, {"formula": "Y", "share_of_atoms": 0.133}], "energy_above_that_mixture_meV_per_atom": 36}, "structure": {"cell": {"a": 16.261, "b": 4.003, "c": 10.911, "beta": 117.92}, "sites": [["Ce", "4i", 0.1357, 0, 0.2914], ["Y", "4i", 0.4156, 0, 0.0472], ["Br", "4i", 0.056, 0, 0.7427], ["Br", "4i", 0.2263, 0, 0.1132], ["Br", "4i", 0.3476, 0, 0.4858]], "relaxed_in": "r²SCAN+rVV10", "before_relaxation": {"source": "a calculated one from the Alexandria database", "space_group": "C2/m", "cell": {"a": 18.108, "b": 3.974, "c": 11.56, "beta": 122.74}, "sites": [["Ce", "4i", 0.1391, 0, 0.2895], ["Y", "4i", 0.4262, 0, 0.0426], ["Br", "4i", 0.0398, 0, 0.7501], ["Br", "4i", 0.2134, 0, 0.1152], ["Br", "4i", 0.3392, 0, 0.4923]]}}, "notes_on_the_results": {"notes": ["DFT reaches this structure both by itself and after a learned potential has taken the relaxation's first steps. No distortion of lower symmetry was looked for, except any that an order of spins or orbitals brings, so the crystal may be unstable against one.", "Through its 5 Br, Ce shares edges with 2 Ce, and corners with 2 Ce (Ce–Br–Ce 82°) and 5 Y. Through its 5 Br, Y shares edges with 4 Y, and corners with 5 Ce.", "The crystal's strongest bonds, judged by their lengths, formed layers before its relaxation, and now form a three-dimensional network. A bond that joins them, Y–Br, has shortened from 4.36 to 3.47 Å.", "The magnetic order is undecided, since the states that were compared may fill their orbitals differently."]}, "run_times": {"relaxation_and_ground_state": ["The learned potential PET-MAD, first guess at the structure, which DFT may not use (10 atoms): 13 s on 4 vCPUs (AMD EPYC).", "r²SCAN+rVV10 single point, 5 runs (10 atoms, spin-polarised): from 4.2 min to 16 min (both of those: 48 k-points, light settings) on 4 vCPUs (Intel Xeon), summing to 41 min.", "r²SCAN+rVV10 single point, 15 runs (spin-polarised): from 72 s (20 atoms, 30 k-points, light settings) to 7.2 min (20 atoms, 24 k-points, light settings) on 16 vCPUs (Intel Xeon), summing to 54 min.", "r²SCAN+rVV10 relaxation, with its SCF unconverged, 5 runs (10 atoms, spin-polarised): from 75 s (60 k-points) to 3.0 min (144 k-points) on 16 vCPUs (Intel Xeon), summing to 10 min.", "r²SCAN+rVV10 relaxation, 5 runs (10 atoms, spin-polarised): from 4.3 min (36 k-points, 2 steps) to 17 min (60 k-points, 11 steps) on 16 vCPUs (Intel Xeon), summing to 52 min.", "r²SCAN+rVV10 single point (10 atoms, 48 k-points, light settings): 22 s on 4 vCPUs (Intel Xeon).", "r²SCAN+rVV10 single point, 7 runs (20 atoms, spin-polarised): from 19 s (24 k-points, light settings) to 2.9 min (72 k-points) on 16 vCPUs, summing to 6.8 min.", "r²SCAN+rVV10 relaxation (20 atoms, 72 k-points, spin-polarised, 5 steps): 2.8 min on 16 vCPUs (Intel Xeon).", "r²SCAN+rVV10 single point with band energies, 3 runs (20 atoms, 72 k-points, spin-polarised): from 89 s (bands at 156 k-points) to 4.0 min (bands at 38 k-points) on 16 vCPUs (Intel Xeon), summing to 8.8 min.", "Together these used 39 vCPU-hours."]}}